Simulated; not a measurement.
{"film": "phosphosilicate glass with one P to eight Si", "gas": "HCl", "method": "Plane-wave PAW DFT in VASP 6.6.1, at Γ, in fixed periodic cells with one neutral molecule or atom of the gas. The learned potential PET-MAD-S 1.6, with D3, proposed the sites and paths, and chose the optimiser's steps. Any structure here was then relaxed on r²SCAN+rVV10's own forces, with a cutoff of 400 eV and VASP's standard PAW datasets for most non-metals. Those settings also gave the vibrations, and leave multiple bonds such as N₂'s about 1% too long. Energies are single points at those structures, with more accurate datasets and a cutoff of 600 eV, in r²SCAN+rVV10, rev-vdW-DF2, PBE0-D3(BJ) and r²SCAN. The last lacks long-range dispersion, and any of them may prefer another site or path than the first's. Spin is assumed to be absent. Energies have no zero-point or thermal term, unless they say so.", "cells": "The film is modelled by 5 periodic cells, with no surface, which were chosen from 12 for a low energy and a wide gap. Each was built from chosen groups, with no dangling bond, by Wooten, Winer and Weaire's bond switching on our own rough springs, at a chosen 2.2 g/cm³, so its chemistry is assumed, and a deposited film has more defects. The learned potential PET-MAD-S 1.6 then relaxed each, with or without a brief anneal, and kept whichever of 50 or more local disturbances lowered it, and r²SCAN+rVV10 relaxed it to zero stress. This case tried 5 of them, with their atoms relaxed again in VASP.", "check_against_measurements": "This case has no verdict of its own. r²SCAN+rVV10's medians, with zero-point energy, were compared with measurements by marks that were set beforehand. Plain, melt-quenched amorphous SiO₂ passes, against silica glass. For He, Ne, H₂, O₂, Ar and N₂ the barriers to diffusion are off by 0.11 eV (14%) on average, and the permeabilities, at 200 to 1,000 °C, by a factor of 5. With Kr too, the permeabilities' activation energies are off by 0.16 eV (19%). Ar's barriers are too high, and O₂'s and N₂'s too low. SiO₂ of ordinary density that was built by bond switching is too open: its permeabilities are about 30 times too high, and their activation energies just miss their mark of 25%. A looser set of four barriers to diffusion, whose real films may differ from these cells, is off by 44%, and misses its mark of 35%. He's in amorphous ZrSiO₄ is within 1%, and water's is too low by under 10% in SiO₂ and by about a quarter in porous SiCOH, but H₂'s in hydrogenated carbon is six times too high. Against membranes that probably have pores or defects, with no mark, the activation energies of He and H₂ in SiC:H are six to eight times too high, and in the most methylated SiCOH, He's is about 20% too high and CO₂'s a third of the measured one. So a deposited film may pass a gas far more easily than these cells do.", "known_errors": "These are of the barrier to permeation in r²SCAN+rVV10, with percentages of the values' mean size. A case's cells scatter by 0.42 eV (37%) on average, as a standard deviation, so a median of five is itself rough. In cells of 22 films, nearly all of light elements, eight k-points or single points in a second code (our DFT code) each moved it by under 0.01 eV (under 1%) on average. Relaxing at the final settings moved it by 0.02 eV (1%), mostly through one cell that fell by a fifth. In the learned potential, eight copies of the cell with one molecule lowered it by 0.04 eV (3%) on average, and by up to 0.12 eV, in the 20 that converged. A harder search from another seed gave the same value, to 0.03 eV, in 24 of 28 cells, a lower one in two, a higher one in one, and no path in one. ", "film_alone": {"atoms_in_a_cell": {"Si": 32, "P": 4, "O": 74}, "density_g_per_cm3": 2.31, "median_gap_at_Γ_eV": {"r²SCAN+rVV10": 5.77, "rev-vdW-DF2": 5.05, "PBE0-D3(BJ)": 7.79, "r²SCAN": 5.9}}, "definitions": "A cell's path is the lowest that was found on which the gas can go on without end, in any one direction, through the periodic film. A window is a narrow place between two voids, and a top is a maximum of the energy along a path. The barrier to permeation is the highest top's energy minus the free gas's, and is negative where the whole path lies below that. The barrier to diffusion is that top's energy minus the cell's lowest site's, for a gas that has come to equilibrium among the sites. The gas has to stay whole, with no new covalent bond, though it may bind to a metal's ion, and H₂O, NH₃, HF and H₂ to any cation. Nothing here includes pinholes, cracks, grain boundaries, pores wider than a cell or transport after a reaction, any of which can carry far more in a real film. The potential searched the windows, dropping any hop in which the gas reacts, and it alone shows that a path joins up. DFT converged those of its tops that could be the highest, and their rivals, and then relaxed to both sides of the highest. A ring is a loop of the film's bonds at that top. The gas is followed in straight lines from the top to the minima on both sides, and may cross the smallest ring well before or after the top, which counts only if that ring is still whole. A larger ring is also named if one was found around the gas at the top. A top's lowest vibration is taken for the one along the path, and is left out. The gas's vibrations are harmonic, with the film held. One whose force constant is negative or under 0.05 eV/Å² is listed as soft, and is raised to that wherever it's used. The film's strain energy is that of its atoms as they stand, with the gas taken away, minus the relaxed film's. Two of the film's atoms count as bonded up to 0.33 Å beyond their covalent radii's sum, but not a metal to a metal, Si or Ge, nor two cations that only share an edge. A bond is listed as broken or made only if their distance also changes by more than 0.5 Å.", "cells_with_a_value": 5, "doubts": ["Some of these results are doubtful; see the notes after them."], "median_barrier_to_permeation_eV": {"r²SCAN+rVV10": 1.08, "rev-vdW-DF2": 1.22, "PBE0-D3(BJ)": 1.13, "r²SCAN": 1.39}, "methods_with_dispersion_agree_on_that": {"on_the_sign": true, "spread_eV": 0.14, "as_a_percent_of_r²SCAN+rVV10's": 13}, "median_barrier_to_diffusion_eV": {"r²SCAN+rVV10": 1.56, "rev-vdW-DF2": 1.64, "PBE0-D3(BJ)": 1.58, "r²SCAN": 1.59}, "r²SCAN+rVV10's_medians_with_the_gas's_zero-point_energy_eV": {"permeation": 1.14, "diffusion": 1.57}, "rough_permeability": {"about": "By transition-state theory at each cell's highest top alone: (kT/h) × (q_top/q_gas) × exp(−E/kT) × L²/(3V) ÷ RT. E is the barrier to permeation with no zero-point energy, L the path's repeat and V the cell's volume. q_top is the partition function of the gas's vibrations there, less the lowest, and q_gas the free ideal gas's in a unit volume, both from the bottoms of their wells. Every method takes r²SCAN+rVV10's vibrations. For a dilute gas, the flux through a film is this times the difference in pressure, divided by the thickness. It leaves out other paths and tops, tunnelling, the film's own motion and any change in the film on heating. It's therefore uncertain by a power of ten at best, and by many where the barrier is high, the film is cold or the cells differ. At 25 °C the median cell's lowest site would be half full at about 1e5 Pa, above which the gas isn't dilute and this may not hold.", "median_log10_of_mol_per_m_s_Pa": {"25 °C": {"r²SCAN+rVV10": -34.4, "rev-vdW-DF2": -36.4, "PBE0-D3(BJ)": -35.1, "r²SCAN": -39.4}, "200 °C": {"r²SCAN+rVV10": -27.2, "rev-vdW-DF2": -28.5, "PBE0-D3(BJ)": -27.6, "r²SCAN": -30.4}, "400 °C": {"r²SCAN+rVV10": -23.5, "rev-vdW-DF2": -24.4, "PBE0-D3(BJ)": -23.8, "r²SCAN": -25.7}, "900 °C": {"r²SCAN+rVV10": -19.7, "rev-vdW-DF2": -20.3, "PBE0-D3(BJ)": -19.8, "r²SCAN": -21.0}}, "r²SCAN+rVV10's_in_each_cell": {"25 °C": [-39.2, -34.4, -34.6, -32.8, -25.5], "200 °C": [-30.4, -27.2, -27.5, -26.4, -21.9], "400 °C": [-25.9, -23.5, -23.9, -23.1, -20.1], "900 °C": [-21.2, -19.7, -20.1, -19.7, -18.2]}}, "by_cell": {"cell 1": {"search": "The potential tried 72 windows and relaxed 35 hops among 37 sites, in 27,067 force calls. The path repeats after 16.5 Å. DFT was run at 1 of its 6 tops, and at 1 of rival paths.", "highest_top": {"energy_above_the_free_gas_eV": {"r²SCAN+rVV10": 1.36, "rev-vdW-DF2": 1.26, "PBE0-D3(BJ)": 1.46, "r²SCAN": 1.67}, "r²SCAN+rVV10": {"it_is": "a converged saddle", "zero-point_energy_above_the_free_gas's_eV": 0.08, "gas's_wavenumbers_per_cm": [150, 260, 570, 620, 2580], "gas's_bonds_Å": [1.305], "nearest_contacts_Å": "H···O 1.91, H···O 2.40, H···O 2.57, Cl···O 2.64, H···O 2.64, H···Si 2.83", "gas's_Bader_charge": 0.02, "from_its_centre_to_the_untouched_film's_nearest_atom_Å": 1.66, "film's_largest_move_Å": "O 1.13", "film's_strain_energy_eV": 1.14, "film's_bonds_changed": "none", "gas's_atoms_from_its_centre_Å": "Cl 0.00 0.03 -0.02; H -0.09 -1.06 0.70", "film's_atoms_within_4_Å_of_that_centre": "O 2.55 0.64 -0.33; O -2.62 -0.87 0.28; O -1.19 -0.04 2.57; Si -2.25 -1.33 -1.23; O -0.96 -2.31 -1.46; Si -2.52 0.04 1.64; O 1.38 2.48 1.22; O -2.17 -0.07 -2.26; O -0.77 -2.53 1.70; O 1.88 -0.79 -2.56; Si 2.77 1.75 0.80; Si 2.85 0.29 -1.86; O -2.83 1.58 1.24; O 1.39 -0.25 3.35; Si -0.17 -0.19 3.80; Si -0.08 -3.63 -1.48"}}, "barrier_to_diffusion_eV": {"r²SCAN+rVV10": 1.79, "rev-vdW-DF2": 1.64, "PBE0-D3(BJ)": 1.87, "r²SCAN": 1.85}, "the_step_across_that_top_in_r²SCAN+rVV10": {"gas's_move_Å": 4.9, "film's_largest_move_Å": 0.7, "smallest_ring_found_that_the_gas_passes_through": "Si₈O₈", "top_above_the_minima_on_its_two_sides,_at_the_relaxations'_settings_eV": [1.52, 1.18]}}, "cell 2": {"search": "The potential tried 72 windows and relaxed 49 hops among 55 sites, in 30,956 force calls. The path repeats after 11.4 Å. DFT was run at 2 of its 4 tops, and at 6 of rival paths. It found a dip beside the highest, and so searched on beyond that.", "highest_top": {"energy_above_the_free_gas_eV": {"r²SCAN+rVV10": 1.09, "rev-vdW-DF2": 1.22, "PBE0-D3(BJ)": 1.13, "r²SCAN": 1.39}, "r²SCAN+rVV10": {"it_is": "a converged saddle", "zero-point_energy_above_the_free_gas's_eV": 0.05, "gas's_wavenumbers_per_cm": [110, 190, 250, 410, 2880], "gas's_bonds_Å": [1.283], "nearest_contacts_Å": "H···O 2.06, Cl···O 2.66, H···O 2.73, H···O 2.85, Cl···O 2.89, Cl···Si 2.90", "gas's_Bader_charge": 0.02, "from_its_centre_to_the_untouched_film's_nearest_atom_Å": 2.14, "film's_largest_move_Å": "O 0.74", "film's_strain_energy_eV": 0.68, "film's_bonds_changed": "none", "gas's_atoms_from_its_centre_Å": "Cl 0.00 0.01 -0.03; H -0.04 -0.39 1.18", "film's_atoms_within_4_Å_of_that_centre": "O 1.79 1.97 0.05; O 0.24 -2.80 -0.08; O -0.73 0.90 2.63; Si -1.16 -2.52 -0.86; O -1.05 -1.59 -2.20; O -2.24 -1.88 0.16; O 1.41 1.15 -2.45; O -2.91 0.55 1.11; Si -3.17 -0.56 -0.03; Si 2.59 1.48 1.36; O 2.89 -0.12 1.57; O -2.93 0.10 -1.49; O -1.01 0.92 -3.04; Si -1.98 -0.36 -2.71; Si 2.23 2.19 -1.48; Si -2.35 0.69 2.62; O 1.75 1.93 2.66; Si 0.35 1.77 3.44; P 0.39 1.28 -3.65; Si 1.50 -3.54 -0.74"}}, "barrier_to_diffusion_eV": {"r²SCAN+rVV10": 1.58, "rev-vdW-DF2": 1.64, "PBE0-D3(BJ)": 1.59, "r²SCAN": 1.61}, "the_step_across_that_top_in_r²SCAN+rVV10": {"gas's_move_Å": 3.2, "film's_largest_move_Å": 0.7, "smallest_ring_found_that_the_gas_passes_through": "Si₈PO₉", "larger_ring_found_around_the_gas_at_the_top": "Si₉PO₁₀", "top_above_the_minima_on_its_two_sides,_at_the_relaxations'_settings_eV": [1.29, 0.06]}}, "cell 3": {"search": "The potential tried 71 windows and relaxed 28 hops among 51 sites, in 25,345 force calls. The path repeats after 11.5 Å. DFT was run at 3 of its 5 tops, and at 0 of rival paths.", "highest_top": {"energy_above_the_free_gas_eV": {"r²SCAN+rVV10": 1.08, "rev-vdW-DF2": 1.23, "PBE0-D3(BJ)": 1.13, "r²SCAN": 1.39}, "r²SCAN+rVV10": {"it_is": "a converged saddle", "zero-point_energy_above_the_free_gas's_eV": 0.06, "gas's_wavenumbers_per_cm": [180, 250, 350, 440, 2750], "gas's_bonds_Å": [1.295], "nearest_contacts_Å": "H···O 2.29, Cl···O 2.69, H···O 2.70, Cl···O 2.71, Cl···O 2.90, Cl···O 2.92", "gas's_Bader_charge": 0.03, "from_its_centre_to_the_untouched_film's_nearest_atom_Å": 2.17, "film's_largest_move_Å": "O 0.69", "film's_strain_energy_eV": 0.75, "film's_bonds_changed": "none", "gas's_atoms_from_its_centre_Å": "Cl -0.02 0.01 0.03; H 0.74 -0.46 -0.91", "film's_atoms_within_4_Å_of_that_centre": "O 0.76 2.33 -1.11; O 0.64 -2.18 1.46; O 1.78 0.16 2.30; O -2.57 -0.94 -1.02; O -0.59 -2.81 -0.82; O -1.72 1.45 -1.97; Si -0.79 2.63 -1.34; Si 1.85 -1.45 2.21; Si -2.93 0.61 -1.28; Si -1.80 -2.20 -1.70; O 3.07 1.27 -0.29; Si 0.08 -3.36 0.53; O -1.46 3.11 0.06; O 2.11 -1.86 -2.11; Si 2.34 2.39 -1.21; O -3.36 1.37 0.08; O -1.30 -1.69 -3.16"}}, "barrier_to_diffusion_eV": {"r²SCAN+rVV10": 1.56, "rev-vdW-DF2": 1.67, "PBE0-D3(BJ)": 1.58, "r²SCAN": 1.59}, "the_step_across_that_top_in_r²SCAN+rVV10": {"gas's_move_Å": 5.2, "film's_largest_move_Å": 0.6, "smallest_ring_found_that_the_gas_passes_through": "Si₈O₈", "top_above_the_minima_on_its_two_sides,_at_the_relaxations'_settings_eV": [1.48, 1.19]}}, "cell 4": {"search": "The potential tried 71 windows and relaxed 12 hops among 36 sites, in 15,867 force calls. The path repeats after 11.9 Å. DFT was run at 2 of its 4 tops, and at 0 of rival paths.", "highest_top": {"energy_above_the_free_gas_eV": {"r²SCAN+rVV10": 0.96, "rev-vdW-DF2": 1.09, "PBE0-D3(BJ)": 0.96, "r²SCAN": 1.26}, "r²SCAN+rVV10": {"it_is": "a converged saddle", "zero-point_energy_above_the_free_gas's_eV": 0.08, "gas's_wavenumbers_per_cm": [180, 250, 380, 580, 2870], "gas's_bonds_Å": [1.284], "nearest_contacts_Å": "H···O 2.14, H···O 2.26, Cl···O 2.70, Cl···Si 2.78, Cl···O 2.80, H···O 2.81", "gas's_Bader_charge": 0.01, "from_its_centre_to_the_untouched_film's_nearest_atom_Å": 2.23, "film's_largest_move_Å": "O 0.70", "film's_strain_energy_eV": 0.71, "film's_bonds_changed": "none", "gas's_atoms_from_its_centre_Å": "Cl 0.02 0.02 -0.01; H -0.88 -0.83 0.32", "film's_atoms_within_4_Å_of_that_centre": "O 2.08 1.76 -0.22; O 0.22 -1.91 1.97; Si -1.36 0.89 -2.26; O 2.20 0.11 1.74; O 0.02 1.73 -2.27; O -1.03 -0.65 -2.58; O -2.44 1.05 -1.07; O -2.84 -0.50 1.11; Si 1.74 -1.38 2.21; P 2.80 1.29 0.95; Si -3.16 0.91 0.36; O -1.08 -3.01 -1.44; Si -1.85 -1.99 -2.37; O -2.77 2.14 1.35; O -1.36 3.56 -0.25; O 2.70 -2.40 1.38; O -3.21 -1.68 -1.52; O 0.91 -3.83 0.06"}}, "barrier_to_diffusion_eV": {"r²SCAN+rVV10": 1.35, "rev-vdW-DF2": 1.33, "PBE0-D3(BJ)": 1.3, "r²SCAN": 1.36}, "the_step_across_that_top_in_r²SCAN+rVV10": {"gas's_move_Å": 4.3, "film's_largest_move_Å": 0.5, "smallest_ring_found_that_the_gas_passes_through": "Si₉PO₁₀", "top_above_the_minima_on_its_two_sides,_at_the_relaxations'_settings_eV": [0.25, 1.35]}}, "cell 5": {"search": "The potential tried 72 windows and relaxed 51 hops among 66 sites, in 36,911 force calls. The path repeats after 11.6 Å. DFT was run at 1 of its 5 tops, and at 0 of rival paths.", "highest_top": {"energy_above_the_free_gas_eV": {"r²SCAN+rVV10": 0.55, "rev-vdW-DF2": 0.69, "PBE0-D3(BJ)": 0.6, "r²SCAN": 0.86}, "r²SCAN+rVV10": {"it_is": "a converged saddle", "zero-point_energy_above_the_free_gas's_eV": 0.05, "gas's_wavenumbers_per_cm": [210, 240, 790, 1010, 1470], "gas's_bonds_Å": [1.407], "nearest_contacts_Å": "H···O 1.36, H···P 2.32, H···O 2.49, Cl···O 2.85, Cl···O 2.91, Cl···O 2.92", "gas's_Bader_charge": -0.07, "from_its_centre_to_the_untouched_film's_nearest_atom_Å": 2.03, "film's_largest_move_Å": "O 1.13", "film's_strain_energy_eV": 0.97, "film's_bonds_changed": "none", "gas's_atoms_from_its_centre_Å": "Cl 0.01 -0.02 0.03; H -0.46 0.55 -1.16", "film's_atoms_within_4_Å_of_that_centre": "O -1.01 1.26 -2.19; O 1.71 -1.22 -1.92; O 1.89 -2.17 0.57; O -1.49 1.29 2.17; O -1.32 2.68 -0.19; O -0.68 -1.34 2.61; Si 1.48 -2.48 -0.94; Si -0.81 0.17 3.14; O 0.00 -3.09 -1.05; Si -1.42 2.71 1.43; P -1.68 2.47 -1.67; O 0.69 0.66 3.49; O 3.23 0.98 -1.41; O -2.41 -2.29 -1.74; Si 2.84 -0.21 -2.46; O 2.75 -0.74 2.61; Si 2.45 -2.22 2.06"}}, "barrier_to_diffusion_eV": {"r²SCAN+rVV10": 1.07, "rev-vdW-DF2": 1.15, "PBE0-D3(BJ)": 1.07, "r²SCAN": 1.1}, "the_step_across_that_top_in_r²SCAN+rVV10": {"gas's_move_Å": 4.9, "film's_largest_move_Å": 0.8, "smallest_ring_found_that_the_gas_passes_through": "Si₇P₂O₉", "larger_ring_found_around_the_gas_at_the_top": "Si₈P₂O₁₀", "top_above_the_minima_on_its_two_sides,_at_the_relaxations'_settings_eV": [0.7, 1.1]}}}, "notes_on_the_results": {"doubts": ["The gas broke up or bonded to the film in 48 of the learned potential's 1038 relaxations to a site. Those runs are left out. Many starts force it into tight places, so that share isn't a likelihood. Such a reaction could hold it more tightly, or carry it through in another form. A path also has to go round any hop in which it reacts, which can make the barrier far higher.", "The search in cell 2 stopped at its limit, so a lower path is more likely to have been missed there."]}, "run_times": ["r²SCAN+rVV10 relaxation and vibrations of the free gas, in VASP (2 atoms): 303 s on 16 vCPUs (Intel Xeon).", "single points in r²SCAN+rVV10, then rev-vdW-DF2, then r²SCAN, then PBE0-D3(BJ), in VASP, 16 runs (2 to 112 atoms): 176 to 1,854 s each on 16 vCPUs (AMD EPYC, Intel Xeon).", "r²SCAN+rVV10 relaxation of the film alone, in VASP, 11 runs (110 atoms): 235 to 931 s each on 16 vCPUs (AMD EPYC, Intel Xeon).", "the search for sites and paths with the learned potential PET-MAD-S 1.6, 5 runs (112 atoms): 2,387 to 11,071 s each on 16 vCPUs (AMD EPYC, Intel Xeon).", "r²SCAN+rVV10 relaxation of the gas at a site, in VASP, 19 runs (112 atoms): 148 to 568 s each on 16 vCPUs (AMD EPYC, Intel Xeon).", "r²SCAN+rVV10 search for the saddle at a top, in VASP, 17 runs (112 atoms): 243 to 1,318 s each on 16 vCPUs (AMD EPYC, Intel Xeon).", "r²SCAN+rVV10 relaxations from both sides of the highest top, in VASP, 5 runs (112 atoms): 1,319 to 1,946 s each on 16 vCPUs (AMD EPYC, Intel Xeon).", "single points in r²SCAN+rVV10, in VASP, 10 runs (110 atoms): 192 to 381 s each on 16 vCPUs (AMD EPYC, Intel Xeon).", "r²SCAN+rVV10 vibrations of the gas in the held film, in VASP, 10 runs (112 atoms): 524 to 1,074 s each on 16 vCPUs (AMD EPYC, Intel Xeon)."]}